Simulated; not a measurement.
{"formula": "Cu3N", "space_group": "Pm-3m", "property": "an insulator's quasiparticle gap, as photoemission measures it", "method": {"name": "G₀W₀, starting from the crystal as relaxed in r²SCAN", "program": "dft", "settings": {"start": "r²SCAN"}, "as_run": ["G₀W₀ from r²SCAN, by the DFT code, on the structure that r²SCAN relaxed in the DFT code, with the screening's full dependence on frequency and without spin–orbit coupling or phonons."], "by_quantity": ["band gap, least direct gap: G₀W₀ from r²SCAN"], "in_general": "One step of many-body perturbation theory corrects a starting functional's band edges for screened exchange and correlation. Excitons, phonons and spin–orbit coupling, which usually lower absorption edges, are left out. Started from r²SCAN it averaged 0.1 eV above 24 simple solids' measured gaps, and started from HSE06 0.3, scattering by 0.2. Those tests extrapolated the basis, where this calculation takes the DFT code's correction for it, and their errors needn't hold where compact d or f levels form a band edge. The DFT code calculates the quasiparticle levels. Our own scripts extrapolate them in k-points, apply the DFT code's correction for the incomplete basis, interpolate the corrections onto the crystal's denser bands, and for heavy atoms may estimate spin–orbit coupling from its effect in r²SCAN."}, "notes": ["G₀W₀ from r²SCAN, by the DFT code, on the structure that r²SCAN relaxed in the DFT code, with the screening's full dependence on frequency and without spin–orbit coupling or phonons."], "caution": "Some of these results are doubtful; see the notes after them.", "structure": {"cell": {"a": 3.788}, "sites": [["Cu", "3c", 0, 0.5, 0.5], ["N", "1b", 0.5, 0.5, 0.5]], "relaxed_in": "r²SCAN", "starting_structure": "a measured one from the Crystallography Open Database"}, "values": {"band_gap_by_G₀W₀_from_r²SCAN_in_eV": 0.76, "least_direct_gap_by_G₀W₀_from_r²SCAN_in_eV": 1.41, "excess_of_the_least_direct_gap_over_the_band_gap_by_G₀W₀_from_r²SCAN_in_eV": 0.65}, "notes_on_the_results": {"notes": ["Band gap by G₀W₀: 0.76 eV, indirect, from R to M. The least direct gap is 1.41 eV, at a point near k = (0.5, 0.5, 0.21). Here k is in the reciprocal axes of the conventional cell.", "In r²SCAN, G₀W₀'s two edge states lie 0.23 eV apart. With bare exact exchange in place of r²SCAN's exchange and correlation they would lie 7.0 eV apart, so screening takes back 6.2 eV. The quasiparticles' weights Z are 0.69 at the top and 0.76 at the bottom.", "Convergence: 256 k-points, with the screening and the empty bands cut off at 100 eV, give an unconverged 0.05 eV between the final edge states. Extrapolating the mesh, from 128 and 256 points, changes that by +0.04 eV. The DFT code's own correction for the incomplete basis, taken from two further runs on that finer mesh, one without it and one with it and with the program's own choice of bands and screening cutoff, changes those states' separation by +0.67 eV. The numerical error is about ±0.27 eV, mostly from the basis. That error's share from the basis isn't measured for this crystal, but is taken as 40% of the correction, and at least 0.25 eV.", "So narrow a gap in r²SCAN screens too strongly, and one step of GW from it is unreliable. The compact d levels of Cu converge very slowly with the basis in GW, so where they form a band edge, the gap rests on the DFT code's correction for that basis, and may be off by a few tenths of an eV. Spin–orbit coupling narrows r²SCAN's gap by 0.08 eV, and with its effect on each edge G₀W₀ would give about 0.68 eV."], "on_the_method": {"caveats": ["So narrow a gap in r²SCAN screens too strongly, and one step of GW from it is unreliable. The compact d levels of Cu converge very slowly with the basis in GW, so where they form a band edge, the gap rests on the DFT code's correction for that basis, and may be off by a few tenths of an eV.", "The numerical error is about ±0.27 eV, mostly from the basis. That error's share from the basis isn't measured for this crystal, but is taken as 40% of the correction, and at least 0.25 eV."], "uncertainty_of_the_calculation": {"band gap": "0.27 eV"}}}, "run_times": {"this_calculation": ["G₀W₀@r²SCAN quasiparticle energies with their ground state, 2 runs (4 atoms, 154 bands, 100 eV screening cutoff): 11 s (256 k-points) and 15 s (128 k-points) on 4 vCPUs.", "G₀W₀@r²SCAN quasiparticle energies without the basis correction, with their ground state (4 atoms, 256 k-points, 154 bands, 100 eV screening cutoff): 28 s on 4 vCPUs (Intel Xeon).", "G₀W₀@r²SCAN quasiparticle energies with the basis correction, with their ground state (4 atoms, 256 k-points, 125 bands, 100 eV screening cutoff): 33 s on 4 vCPUs (Intel Xeon).", "r²SCAN+SOC single point with band energies (4 atoms, 256 k-points, with a search for the band edges over many further k-points): 5 s on 4 vCPUs (AMD EPYC).", "Together these used 6.1 vCPU-minutes."]}}